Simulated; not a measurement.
{"material": "Y(0001) on BaF₂(110) (fluorite structure)", "family": "metal films on oxides and halides", "design": {"metal": "Y(0001)", "substrate": "BaF2(110)"}, "interface": "Y(0001) on BaF₂(110) (fluorite structure)", "metal_structure": "hcp", "model": "A clean film on a clean face, at 0 K. It is strained to a common cell with at least six of its atoms to a layer, and never to a smaller one or a multiple of that, even where the two lattices match, so it usually meets the face at many different sites. The work of adhesion is the work to part them, or twice the metal's surface energy if that is less. The contact angle follows from it by the Young–Dupré equation.", "method": "r²SCAN+rVV10 with PAW at 450 eV, in the DFT code. The learned potential PET-MAD searched for the face's reconstruction and the film's placing, and DFT relaxed the lowest that it found, with the ceramic's lower half held and the film's outer layers rigid. There is no dipole correction. Each material's crystal and surface energy, and an insulator's band edges, were calculated once beforehand, and aren't among this design's timed runs.", "check_against_measurements": {"summary": "The work of adhesion was compared with published wetting, mostly read at second hand (Harding 1970, Ogino 1973, Li 1992, Gladkikh 2015, and others). Nearly all is of liquid drops, whose works were divided by 0.78, the median ratio of the liquids' measured tensions to the calculated surface energies. On 46 pairs, changes were 0.73 J/m² off, against 0.84 for predicting none, but changes of substrate alone were no better than predicting none, and Fe, Co and Ni on silica came out about 1 J/m² too low. So the least change is supported only for a change of metal. A single contact angle, fitted to all pairs, does better, at 0.60. Pairs that reacted in the laboratory were left out, though some are allowed here, such as Ti on MgO. The angle was not scored, and the height and the barrier are unchecked. Three pairs that were found later, on Y₂O₃ and BaTiO₃, were missed by 0.4 to 0.6 J/m², and leave those figures nearly as they are. Only 16 of the listed crystals were compared, so the rest are unchecked, as are films of Sb, Bi and compounds.", "properties": {"work of adhesion": {"bar": "missed, with an error in a change of 0.73 J/m² where at most 0.45 was allowed, and 73% of signs right where 80% were needed", "least_change_taken_as_resolved": "0.8 J/m²"}}, "failed": {"a work of adhesion's change between two substrates": "an error in a change of 0.68 J/m², against a bar of 0.45 and 0.60 for predicting no change"}}, "work_of_adhesion_J_per_m2": 0.78, "work_to_part_J_per_m2": 0.78, "work_to_part_before_sides_relax_J_per_m2": 1.56, "work_to_part_by_PET_MAD_J_per_m2": 0.68, "given_back_as_sides_relax_J_per_m2": {"film": 0.18, "ceramic": 0.6}, "contact_angle_degrees": 111, "metal_surface_energy_J_per_m2": 1.21, "ceramic_surface_energy_mean_of_both_faces_J_per_m2": 0.6, "first_layer_above_highest_ceramic_atom_angstrom": 2.33, "first_layer_to_nearest_ceramic_atom": {"Y–F": {"least_angstrom": 2.18, "mean_angstrom": 3.02, "film_atoms": 12, "film_atoms_near_the_least": 7, "near_means_within_angstrom": 0.35}, "Y–Ba": {"least_angstrom": 3.55, "mean_angstrom": 3.83, "film_atoms": 12, "film_atoms_near_the_least": 7, "near_means_within_angstrom": 0.35}}, "in_the_top_angstrom_of_a_cell_of_the_bare_face": "2 F and 1 Ba", "area_angstrom2": 134.2, "film_principal_strains": [-0.0098, -0.0298], "angle_as_laid_between_film_shortest_in_plane_bond_and_face_shortest_repeat_degrees": 25.2, "k_mesh": [3, 2, 1], "electron_barrier_with_HSE06_edges_eV": 1.77, "ceramic_HSE06_gap_on_its_mesh_eV": 8.87, "barrier_range_over_the_middle_atoms_eV": 1.01, "barrier_definition": "The bulk's HSE06 conduction edge, lined up on the electrostatic potential at the slab's middle atoms, less the slab's r²SCAN+rVV10 Fermi level. The range is the span of those atoms' line-ups. That span is between single sites of a thin, relaxed slab, and isn't the mean's error. In 173 test designs the innermost atoms alone moved the mean by at most about 0.25 eV.", "bulk_HSE06_and_r2SCAN_edges_seconds_on_16_CPUs": 5, "structure_relaxed_by_PET_MAD": {"cell_angstrom": [[-8.714, 6.162, 0.0], [-4.357, -12.323, 0.0], [0.0, 0.0, 29.274]], "elements": ["F", "F", "F", "F", "F", "Ba", "Ba", "Ba", "Ba", "Ba", "F", "F", "F", "F", "F", "F", "F", "F", "F", "F", "Ba", "Ba", "Ba", "Ba", "Ba", "F", "F", "F", "F", "F", "F", "F", "F", "F", "F", "Ba", "Ba", "Ba", "Ba", "Ba", "F", "F", "F", "F", "F", "F", "F", "F", "F", "F", "Ba", "Ba", "Ba", "Ba", "Ba", "F", "F", "F", "F", "F", "Y", "Y", "Y", "Y", "Y", "Y", "Y", "Y", "Y", "Y", "Y", "Y", "Y", "Y", "Y", "Y", "Y", "Y", "Y", "Y", "Y", "Y", "Y", "Y", "Y", "Y", "Y", "Y", "Y", "Y", "Y", "Y", "Y", "Y", "Y", "Y", "Y", "Y", "Y", "Y", "Y", "Y", "Y", "Y", "Y", "Y", "Y", "Y"], "positions_angstrom": [[-6.535, -4.736, 5.513], [-6.535, 1.425, 5.513], [-2.178, -4.736, 5.513], [-2.178, 1.425, 5.513], [-10.891, -4.736, 5.513], [-8.714, -6.161, 5.547], [-8.714, 0.0, 5.547], [-4.357, -6.161, 5.547], [-4.357, 0.0, 5.547], [-0.001, 0.0, 5.547], [-6.533, -1.429, 5.5], [-10.89, -7.591, 5.5], [-2.176, -1.429, 5.5], [-6.533, -7.591, 5.5], [-10.89, -1.429, 5.5], [-8.714, -1.54, 7.596], [-8.714, 4.621, 7.596], [-4.357, -1.54, 7.596], [-8.714, -7.702, 7.596], [-4.357, -7.702, 7.596], [-6.535, -3.081, 7.596], [-6.535, 3.081, 7.596], [-2.178, -3.081, 7.596], [-6.535, -9.242, 7.596], [-10.892, -3.081, 7.596], [-8.714, -4.621, 7.596], [-8.714, 1.54, 7.596], [-4.357, -4.621, 7.596], [-4.357, 1.54, 7.596], [-4.357, -10.783, 7.596], [-6.644, -4.706, 9.782], [-6.6, 1.5, 9.79], [-1.993, -4.611, 9.878], [-2.046, 1.56, 9.902], [-10.951, -4.648, 9.842], [-8.735, -6.203, 9.756], [-8.685, 0.002, 9.722], [-4.318, -6.02, 9.793], [-4.384, -0.031, 9.805], [-0.012, -0.003, 9.724], [-6.605, -1.551, 9.844], [-6.594, 4.618, 9.849], [-2.137, -1.491, 9.937], [-6.456, -7.66, 9.958], [-10.866, -1.472, 9.79], [-8.769, -1.87, 12.832], [-8.584, 4.612, 12.58], [-5.565, -0.932, 12.668], [-8.864, -7.459, 12.198], [-3.528, -6.958, 12.481], [-6.63, -3.202, 11.895], [-6.499, 3.022, 11.897], [-2.089, -3.066, 11.999], [-6.643, -9.191, 12.044], [-10.851, -3.013, 11.832], [-8.88, -4.781, 12.127], [-8.662, 1.499, 12.555], [-4.319, -3.602, 11.007], [-4.331, 1.848, 11.548], [-4.258, -10.248, 12.75], [-9.667, -9.592, 15.482], [-12.664, -7.555, 14.859], [-12.988, -11.073, 14.846], [-13.312, -14.685, 15.044], [-13.448, -18.423, 14.058], [-15.585, -5.608, 15.441], [-15.94, -9.282, 15.649], [-16.478, -12.751, 14.694], [-16.795, -16.37, 15.001], [-18.653, -7.036, 14.846], [-19.251, -10.708, 15.54], [-19.653, -14.239, 15.644], [-10.532, -7.652, 17.955], [-13.454, -5.669, 18.003], [-13.726, -9.218, 18.007], [-14.251, -12.778, 17.799], [-14.504, -16.453, 17.841], [-16.382, -3.669, 18.2], [-16.774, -7.216, 18.101], [-17.135, -10.888, 18.142], [-17.404, -14.396, 17.984], [-10.951, -11.326, 17.955], [-11.289, -14.832, 18.015], [-20.435, -12.325, 18.147], [-9.727, -9.612, 20.932], [-12.631, -7.558, 20.932], [-12.994, -11.152, 20.932], [-13.357, -14.746, 20.932], [-13.72, -18.341, 20.932], [-15.536, -5.504, 20.932], [-15.899, -9.098, 20.932], [-16.262, -12.693, 20.932], [-16.625, -16.287, 20.932], [-18.803, -7.045, 20.932], [-19.166, -10.639, 20.932], [-19.53, -14.233, 20.932], [-10.574, -7.729, 23.774], [-13.478, -5.675, 23.774], [-13.842, -9.27, 23.774], [-14.205, -12.864, 23.774], [-14.568, -16.458, 23.774], [-16.383, -3.622, 23.774], [-16.746, -7.216, 23.774], [-17.109, -10.81, 23.774], [-17.472, -14.404, 23.774], [-10.937, -11.323, 23.774], [-11.3, -14.918, 23.774], [-20.377, -12.35, 23.774]]}, "structure_relaxed_by_DFT": {"cell_angstrom": [[-8.714, 6.162, 0.0], [-4.357, -12.323, 0.0], [0.0, 0.0, 29.274]], "elements": ["F", "F", "F", "F", "F", "Ba", "Ba", "Ba", "Ba", "Ba", "F", "F", "F", "F", "F", "F", "F", "F", "F", "F", "Ba", "Ba", "Ba", "Ba", "Ba", "F", "F", "F", "F", "F", "F", "F", "F", "F", "F", "Ba", "Ba", "Ba", "Ba", "Ba", "F", "F", "F", "F", "F", "F", "F", "F", "F", "F", "Ba", "Ba", "Ba", "Ba", "Ba", "F", "F", "F", "F", "F", "Y", "Y", "Y", "Y", "Y", "Y", "Y", "Y", "Y", "Y", "Y", "Y", "Y", "Y", "Y", "Y", "Y", "Y", "Y", "Y", "Y", "Y", "Y", "Y", "Y", "Y", "Y", "Y", "Y", "Y", "Y", "Y", "Y", "Y", "Y", "Y", "Y", "Y", "Y", "Y", "Y", "Y", "Y", "Y", "Y", "Y", "Y", "Y"], "positions_angstrom": [[-6.535, -4.736, 5.513], [-6.535, 1.425, 5.513], [-2.178, -4.736, 5.513], [-2.178, 1.425, 5.513], [-10.891, -4.736, 5.513], [-8.714, -6.161, 5.547], [-8.714, 0.0, 5.547], [-4.357, -6.161, 5.547], [-4.357, 0.0, 5.547], [-0.001, 0.0, 5.547], [-6.533, -1.429, 5.5], [-10.89, -7.591, 5.5], [-2.176, -1.429, 5.5], [-6.533, -7.591, 5.5], [-10.89, -1.429, 5.5], [-8.714, -1.54, 7.596], [-8.714, 4.621, 7.596], [-4.357, -1.54, 7.596], [-8.714, -7.702, 7.596], [-4.357, -7.702, 7.596], [-6.535, -3.081, 7.596], [-6.535, 3.081, 7.596], [-2.178, -3.081, 7.596], [-6.535, -9.242, 7.596], [-10.892, -3.081, 7.596], [-8.714, -4.621, 7.596], [-8.714, 1.54, 7.596], [-4.357, -4.621, 7.596], [-4.357, 1.54, 7.596], [-4.357, -10.783, 7.596], [-6.681, -4.729, 9.741], [-6.673, 1.454, 9.745], [-1.977, -4.607, 9.775], [-2.038, 1.52, 9.883], [-10.895, -4.647, 9.787], [-8.726, -6.303, 9.783], [-8.702, -0.016, 9.837], [-4.31, -5.949, 9.794], [-4.405, 0.035, 9.798], [-0.003, 0.024, 9.815], [-6.626, -1.528, 9.711], [-6.653, 4.677, 9.758], [-2.142, -1.427, 9.815], [-6.349, -7.606, 9.851], [-10.916, -1.427, 9.636], [-8.72, -1.704, 12.486], [-8.576, 4.687, 12.257], [-5.796, -0.596, 12.232], [-8.983, -7.319, 12.323], [-2.923, -6.445, 12.226], [-6.535, -3.14, 11.758], [-6.451, 3.061, 11.738], [-2.161, -3.044, 11.82], [-6.741, -9.148, 11.863], [-10.843, -2.915, 11.656], [-8.879, -4.636, 12.057], [-8.677, 1.615, 12.366], [-4.328, -3.338, 10.547], [-4.368, 2.903, 10.282], [-4.31, -10.158, 12.439], [-9.66, -9.353, 15.208], [-12.765, -7.285, 14.501], [-12.957, -10.786, 14.623], [-13.255, -14.356, 14.711], [-13.522, -18.124, 14.01], [-15.65, -5.262, 15.194], [-15.938, -8.91, 15.362], [-16.369, -12.46, 14.394], [-16.842, -16.114, 14.678], [-18.617, -6.69, 14.401], [-19.122, -10.368, 15.278], [-19.524, -13.917, 15.399], [-10.52, -7.346, 17.607], [-13.449, -5.38, 17.7], [-13.718, -8.902, 17.77], [-14.226, -12.486, 17.522], [-14.483, -16.169, 17.457], [-16.358, -3.33, 17.978], [-16.782, -6.922, 17.861], [-17.098, -10.602, 17.914], [-17.348, -14.112, 17.788], [-10.924, -11.036, 17.715], [-11.273, -14.521, 17.745], [-20.419, -12.001, 17.904], [-9.718, -9.321, 20.654], [-12.623, -7.267, 20.654], [-12.986, -10.861, 20.654], [-13.349, -14.455, 20.654], [-13.712, -18.05, 20.654], [-15.528, -5.213, 20.654], [-15.891, -8.807, 20.654], [-16.254, -12.402, 20.654], [-16.617, -15.996, 20.654], [-18.795, -6.754, 20.654], [-19.158, -10.348, 20.654], [-19.521, -13.942, 20.654], [-10.566, -7.438, 23.496], [-13.47, -5.384, 23.496], [-13.833, -8.978, 23.496], [-14.196, -12.573, 23.496], [-14.559, -16.167, 23.496], [-16.375, -3.33, 23.496], [-16.738, -6.925, 23.496], [-17.101, -10.519, 23.496], [-17.464, -14.113, 23.496], [-10.929, -11.032, 23.496], [-11.292, -14.626, 23.496], [-20.369, -12.059, 23.496]]}, "notes_on_the_results": {"warnings": ["The ceramic's top, from which the height is taken, is at its highest F, and 0.58 Å above the bare face's. Of the atoms in its outer 1 Å, 8 of 10 F have risen by 0.15 to 0.58 Å, 2 of 10 F have sunk by 1.36 to 1.62 Å and 2 of 5 Ba have sunk by 0.10 to 0.19 Å. The rest have kept their heights within 0.1 Å.", "Relaxed from where they part, the two sides would give 0.87 J/m². The work to part is less, since a side lies lower when it's relaxed as it was first made."]}, "run_times": ["search of a film's placings with PET-MAD (108 atoms): 102 s on 16 vCPUs (AMD EPYC).", "r²SCAN+rVV10 relaxation of a slab, 6 runs (48 to 108 atoms): 30 to 1,057 s each on 16 vCPUs (AMD EPYC, Intel Xeon).", "r²SCAN+rVV10 levels of a slab (108 atoms): 80 s on 16 vCPUs (AMD EPYC)."]}